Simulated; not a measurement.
{"material": "NbNi₃ on AlN(0001)", "family": "contacts to nitride semiconductors", "design": {"semiconductor": "AlN", "face": "(0001)", "contact": "NbNi3"}, "name": "NbNi₃ on AlN(0001)", "semiconductor": "AlN", "semiconductor_face": "(0001)", "contact": "NbNi3", "contact_structure": "relaxed from COD 1522733", "contact_space_group": "Pmmn", "spin": "none, so any magnetic order is left out", "terminating_element": null, "segregated_element": null, "method": "Periodic cells of alternating semiconductor and contact, each with two interfaces and its own orientation of the contact, which takes the strain. The learned potential PET-MAD chose each cell's endings and arrangement. Our DFT code then relaxed all but the semiconductor's middle in r²SCAN (PAW, 480 eV). A barrier joins r²SCAN's Fermi level to the bulk's HSE06 band edges through the electrostatic potential in that middle, with spin–orbit coupling in the valence edge. It is the named face's, and the interface energy is the mean of that face's and the opposite one's. The interface energy is against the bulk semiconductor and the strained contact, whose strain energy is the learned potential's, at the chemical potentials given, which are in the middle of any range that is left free, and against the pure element for any added atoms. That with no reservoir has each cell at the potentials that favour it least, of those that the two crystals allow. A relaxation has settled once its forces are under 0.12 eV/Å and the next step promises under 0.03 eV, or once they are under 0.35 eV/Å and two steps have gained under 0.03 eV.", "check_against_measurements": {"summary": "This method failed its comparison with measurements on such contacts. Against published electron barriers of 13 contacts on GaN and AlN, it was 1.16 eV off (root mean square), though studies of n-type and p-type layers differ by more than that among themselves. Within one study, the difference between two contacts was 1.00 eV off, which is worse than the 0.42 eV of predicting none. AlGaN₂, BN, most compounds and interface energies are unchecked. That comparison came before the search was made to favour stoichiometric faces, and a rerun of most of its cases was still worse than predicting none. The calculated gaps of GaN and AlN are 3.15 and 5.61 eV, against a measured 3.43 (Liu et al., MRS Proceedings) and 6.02 (Physical Review B 82, 075208, 2010). So these values are this method's, and aren't known to be a real contact's.", "properties": {}}, "notes": ["on this polar face the barrier is rough, as the potential's slope in the semiconductor's middle is followed in a straight line to the face", "every interface is clean and at 0 K; the search lets the outer 3 to 4 Å of each crystal mix, which for a reactive metal can take up most or all of the contact, as that may be only 11 Å thick", "the search is short and can miss the lowest arrangement, and the barriers have no image lowering or band bending", "the k-mesh is shifted to leave out the zone's centre, so states at a band's very edge aren't sampled; a negative barrier means that the Fermi level lies in the band, and its size is rough", "VASP supplied the band edges' small steps from the k-mesh to the true extrema, and the spin–orbit shift", "in choosing the cells, any more or less N than a stoichiometric face has was priced at whichever end of the semiconductor's range of chemical potentials favours it least", "the search could add or remove outer atoms, so the element that meets the contact needn't be the one that usually ends this face"], "electron_barrier_eV": 2.88, "hole_barrier_eV": 2.73, "hse06_band_gap_eV": 5.61, "interface_energy_J_per_m2": 2.44, "interface_energy_with_no_reservoir_J_per_m2": 2.48, "values_are": "means over the cells", "cells_without_a_result": 0, "barrier_standard_error_eV": 0.14, "barrier_standard_error_is": "from the 0.27 eV by which such a contact's cells usually scatter", "chemical_potentials_against_the_elements_eV": {"Al": -1.63, "N": -1.63, "Nb": -0.56, "Ni": -0.19}, "cells": [{"contact_face": "(011)", "contact_strains_percent": [4.9, -2.5], "area_angstrom2": 58.5, "formula": "Al63N63Nb16Ni49", "electron_barrier_eV": 2.74, "hole_barrier_eV": 2.87, "interface_energy_J_per_m2": 2.37, "rough_electron_barrier_at_the_opposite_face_eV": 2.55, "k_mesh": [4, 4, 1], "largest_force_eV_per_angstrom": 0.026, "relaxation_settled": true, "thickest_mixed_layer_angstrom": 0.0, "contact_atoms": 65, "contact_atoms_over_3.6_angstrom_from_the_semiconductors": 43, "structure_from_the_learned_potential": {"lattice_angstrom": [[-1.553, 8.069, 0.0], [-6.212, -5.38, 0.0], [-2.852, -2.364, 36.397]], "species": ["Ni", "Ni", "Ni", "Ni", "Ni", "Ni", "Ni", "Ni", "Ni", "Nb", "Ni", "Nb", "Nb", "Ni", "Ni", "Nb", "N", "N", "N", "N", "N", "N", "N", "Al", "Al", "Al", "Al", "Al", "Al", "Al", "N", "N", "N", "N", "N", "N", "N", "Al", "Al", "Al", "Al", "Al", "Al", "Al", "N", "N", "N", "N", "N", "N", "N", "Al", "Al", "Al", "Al", "Al", "Al", "Al", "N", "N", "N", "N", "N", "N", "N", "Al", "Al", "Al", "Al", "Al", "Al", "Al", "N", "N", "N", "N", "N", "N", "N", "Al", "Al", "Al", "Al", "Al", "Al", "Al", "N", "N", "N", "N", "N", "N", "N", "Al", "Al", "Al", "Al", "Al", "Al", "Al", "N", "N", "N", "N", "N", "N", "N", "Al", "Al", "Al", "Al", "Al", "Al", "Al", "N", "N", "N", "N", "N", "N", "N", "Al", "Al", "Al", "Al", "Al", "Al", "Al", "N", "N", "N", "N", "N", "N", "N", "Al", "Al", "Al", "Al", "Al", "Al", "Al", "Ni", "Ni", "Ni", "Ni", "Ni", "Ni", "Ni", "Ni", "Ni", "Ni", "Nb", "Nb", "Ni", "Nb", "Nb", "Ni", "Ni", "Ni", "Ni", "Ni", "Ni", "Ni", "Ni", "Ni", "Ni", "Ni", "Ni", "Nb", "Nb", "Nb", "Nb", "Ni", "Ni", "Ni", "Ni", "Ni", "Ni", "Ni", "Ni", "Ni", "Ni", "Ni", "Ni", "Nb", "Nb", "Nb", "Nb", "Ni", "Ni"], "cartesian_positions_angstrom": [[-6.34, 0.882, -14.687], [-3.292, 3.617, -14.479], [-2.646, 6.14, -14.246], [-5.886, 3.362, -14.21], [-4.782, -0.947, -13.671], [-1.636, 1.711, -13.606], [-1.042, 4.141, -13.515], [-4.138, 1.443, -13.521], [-4.653, 5.164, -12.998], [-2.636, -0.377, -12.474], [-0.088, -0.065, -12.336], [-5.485, -3.021, -12.445], [-6.288, 0.596, -12.205], [-2.54, 5.592, -12.022], [-5.331, 2.915, -12.03], [-2.848, 3.158, -11.961], [-3.068, -0.052, -10.379], [-4.774, -2.707, -10.36], [-7.757, 2.702, -10.266], [-1.625, 2.693, -10.262], [-4.571, 2.703, -10.247], [-3.083, 5.336, -10.186], [-6.175, 0.052, -10.229], [-4.642, -0.928, -9.74], [-1.509, -0.925, -9.681], [-4.706, 4.517, -9.718], [-6.281, -3.603, -9.648], [-1.518, 4.49, -9.625], [-3.108, 1.693, -9.597], [-6.19, 1.87, -9.624], [-4.646, -0.902, -7.83], [-1.552, -0.893, -7.786], [-4.677, 4.491, -7.811], [-6.228, -3.587, -7.772], [-3.112, 1.767, -7.75], [-6.206, 1.809, -7.761], [-1.536, 4.478, -7.756], [-3.111, 5.377, -7.186], [-4.666, -2.687, -7.181], [-6.193, 0.001, -7.174], [-3.107, -0.027, -7.154], [-0.007, 0.001, -7.156], [-4.659, 2.707, -7.161], [-1.557, 2.687, -7.149], [-4.662, -2.689, -5.29], [-6.204, -0.001, -5.286], [-3.109, -0.008, -5.275], [-4.657, 2.695, -5.278], [-0.002, -0.002, -5.274], [-1.555, 2.687, -5.271], [-3.108, 5.378, -5.291], [-6.212, -3.587, -4.671], [-1.553, 4.485, -4.678], [-4.661, -0.9, -4.668], [-6.21, 1.792, -4.674], [-1.553, -0.902, -4.671], [-3.108, 1.79, -4.671], [-4.66, 4.487, -4.674], [-6.212, -3.586, -2.781], [-1.553, 4.483, -2.781], [-4.659, -0.897, -2.781], [-6.212, 1.793, -2.781], [-1.553, -0.897, -2.781], [-3.106, 1.793, -2.781], [-4.659, 4.483, -2.781], [-4.659, -2.69, -2.193], [-6.212, 0.0, -2.193], [-3.106, 0.0, -2.193], [-4.659, 2.69, -2.193], [0.0, 0.0, -2.193], [-1.553, 2.69, -2.193], [-3.106, 5.38, -2.193], [-4.659, -2.69, -0.294], [-6.212, 0.0, -0.294], [-3.106, 0.0, -0.294], [-4.659, 2.69, -0.294], [0.0, 0.0, -0.294], [-1.553, 2.69, -0.294], [-3.106, 5.38, -0.294], [-6.212, -3.586, 0.294], [-1.553, 4.483, 0.294], [-4.659, -0.897, 0.294], [-6.212, 1.793, 0.294], [-1.553, -0.897, 0.294], [-3.106, 1.793, 0.294], [-4.659, 4.483, 0.294], [-6.212, -3.586, 2.193], [-1.553, 4.483, 2.193], [-4.659, -0.897, 2.193], [-6.212, 1.793, 2.193], [-1.553, -0.897, 2.193], [-3.106, 1.793, 2.193], [-4.659, 4.483, 2.193], [-4.659, -2.69, 2.781], [-6.212, 0.0, 2.781], [-3.106, 0.0, 2.781], [-4.659, 2.69, 2.781], [0.0, 0.0, 2.781], [-1.553, 2.69, 2.781], [-3.106, 5.38, 2.781], [-4.66, -2.688, 4.692], [-6.212, 0.001, 4.679], [-3.108, 0.001, 4.685], [-4.66, 2.686, 4.687], [0.0, 0.001, 4.694], [-1.554, 2.69, 4.696], [-3.102, 5.379, 4.684], [-6.212, -3.586, 5.268], [-1.546, 4.489, 5.265], [-4.663, -0.888, 5.264], [-6.211, 1.786, 5.266], [-1.558, -0.898, 5.261], [-3.109, 1.79, 5.268], [-4.655, 4.48, 5.254], [-4.649, 4.478, 7.156], [-1.563, -0.898, 7.171], [-4.663, -0.881, 7.175], [-1.538, 4.492, 7.178], [-6.213, 1.781, 7.179], [-3.112, 1.789, 7.19], [-6.21, -3.583, 7.199], [-4.632, -2.672, 7.711], [-1.557, 8.052, 7.72], [-1.566, 2.706, 7.724], [-3.1, 5.374, 7.738], [-4.673, 2.694, 7.742], [-3.11, -0.009, 7.759], [-6.206, -0.0, 7.798], [-4.614, -2.674, 9.615], [-1.562, 8.055, 9.637], [-3.089, 5.368, 9.639], [-1.577, 2.712, 9.649], [-4.689, 2.692, 9.66], [-3.127, -0.025, 9.703], [-6.197, 0.007, 9.76], [-6.173, -3.57, 10.052], [-3.17, 1.783, 10.212], [-1.54, -0.941, 10.286], [-4.642, 4.47, 10.294], [-6.226, 1.827, 10.322], [-1.564, 4.523, 10.359], [-4.661, -0.928, 10.398], [-1.542, 2.49, 11.703], [-6.22, -4.993, 12.041], [-3.123, -2.107, 12.258], [-2.503, 0.223, 12.235], [-5.46, -2.565, 12.282], [-3.153, 4.078, 12.472], [-6.113, 1.228, 12.724], [-5.497, 3.668, 12.833], [-2.379, 6.354, 12.867], [-4.501, -0.626, 13.482], [-7.017, -1.014, 13.595], [-3.808, 1.858, 13.606], [-1.197, 1.811, 13.766], [-7.301, 2.612, 14.416], [-4.219, 5.287, 14.47], [-2.187, -0.249, 14.605], [-5.24, -2.874, 14.655], [-2.529, 3.371, 15.273], [-5.662, 0.706, 15.225], [-5.016, 3.102, 15.513], [-1.92, 5.79, 15.488], [-0.885, 1.455, 16.074], [-4.069, -1.135, 15.908], [-3.411, 1.242, 16.193], [-6.521, -1.44, 16.212], [-3.773, 4.801, 16.897], [-6.916, 2.147, 16.884], [-1.76, -0.716, 17.051], [-4.82, -3.362, 17.068], [-2.119, 2.878, 17.781], [-5.225, 0.2, 17.754], [-4.722, 2.749, 17.931], [-1.608, 5.441, 17.927], [-0.449, 0.957, 18.555], [-3.562, -1.719, 18.604], [-2.94, 0.686, 18.868], [-6.041, -1.986, 18.863], [-6.605, 1.79, 19.292], [-3.501, 4.485, 19.297], [-1.331, -1.178, 19.596], [-4.423, -3.85, 19.596], [-1.683, 2.382, 20.224], [-4.797, -0.294, 20.269], [-1.187, 4.989, 20.375], [-4.334, 2.264, 20.366], [-6.257, -4.895, 21.066], [-3.146, -2.201, 21.17], [-2.623, 0.324, 21.331], [-5.72, -2.366, 21.318]]}, "structure_relaxed_in_r2scan": {"lattice_angstrom": [[-1.553, 8.069, 0.0], [-6.212, -5.38, 0.0], [-2.879, -2.319, 36.408]], "species": ["Ni", "Ni", "Ni", "Ni", "Ni", "Ni", "Ni", "Ni", "Ni", "Nb", "Ni", "Nb", "Nb", "Ni", "Ni", "Nb", "N", "N", "N", "N", "N", "N", "N", "Al", "Al", "Al", "Al", "Al", "Al", "Al", "N", "N", "N", "N", "N", "N", "N", "Al", "Al", "Al", "Al", "Al", "Al", "Al", "N", "N", "N", "N", "N", "N", "N", "Al", "Al", "Al", "Al", "Al", "Al", "Al", "N", "N", "N", "N", "N", "N", "N", "Al", "Al", "Al", "Al", "Al", "Al", "Al", "N", "N", "N", "N", "N", "N", "N", "Al", "Al", "Al", "Al", "Al", "Al", "Al", "N", "N", "N", "N", "N", "N", "N", "Al", "Al", "Al", "Al", "Al", "Al", "Al", "N", "N", "N", "N", "N", "N", "N", "Al", "Al", "Al", "Al", "Al", "Al", "Al", "N", "N", "N", "N", "N", "N", "N", "Al", "Al", "Al", "Al", "Al", "Al", "Al", "N", "N", "N", "N", "N", "N", "N", "Al", "Al", "Al", "Al", "Al", "Al", "Al", "Ni", "Ni", "Ni", "Ni", "Ni", "Ni", "Ni", "Ni", "Ni", "Ni", "Nb", "Nb", "Ni", "Nb", "Nb", "Ni", "Ni", "Ni", "Ni", "Ni", "Ni", "Ni", "Ni", "Ni", "Ni", "Ni", "Ni", "Nb", "Nb", "Nb", "Nb", "Ni", "Ni", "Ni", "Ni", "Ni", "Ni", "Ni", "Ni", "Ni", "Ni", "Ni", "Ni", "Nb", "Nb", "Nb", "Nb", "Ni", "Ni"], "cartesian_positions_angstrom": [[-6.294, 0.852, -14.663], [-3.268, 3.602, -14.5], [-2.616, 6.103, -14.218], [-5.84, 3.326, -14.214], [-4.751, -0.984, -13.664], [-1.575, 1.649, -13.578], [-1.016, 4.091, -13.539], [-4.101, 1.421, -13.527], [-4.61, 5.117, -12.999], [-2.643, -0.388, -12.43], [-0.069, -0.093, -12.314], [-5.408, -3.064, -12.416], [-6.303, 0.547, -12.204], [-2.537, 5.552, -12.0], [-5.286, 2.884, -12.034], [-2.754, 3.085, -12.006], [-3.063, -0.056, -10.354], [-4.775, -2.709, -10.334], [-7.759, 2.711, -10.205], [-1.626, 2.688, -10.222], [-4.587, 2.706, -10.214], [-3.079, 5.361, -10.142], [-6.173, 0.057, -10.214], [-4.643, -0.926, -9.743], [-1.501, -0.914, -9.666], [-4.693, 4.52, -9.728], [-6.284, -3.599, -9.635], [-1.523, 4.491, -9.633], [-3.12, 1.702, -9.599], [-6.191, 1.878, -9.63], [-4.647, -0.9, -7.811], [-1.554, -0.889, -7.756], [-4.676, 4.494, -7.789], [-6.227, -3.58, -7.744], [-3.114, 1.771, -7.731], [-6.208, 1.805, -7.742], [-1.535, 4.48, -7.739], [-3.11, 5.379, -7.194], [-4.663, -2.685, -7.182], [-6.193, 0.002, -7.179], [-3.109, -0.023, -7.154], [-0.005, 0.003, -7.161], [-4.662, 2.708, -7.17], [-1.559, 2.691, -7.154], [-4.661, -2.686, -5.277], [-6.204, 0.001, -5.275], [-3.11, -0.005, -5.263], [-4.657, 2.697, -5.271], [-0.001, 0.0, -5.265], [-1.557, 2.689, -5.261], [-3.108, 5.379, -5.282], [-6.212, -3.586, -4.68], [-1.553, 4.486, -4.686], [-4.661, -0.899, -4.674], [-6.21, 1.795, -4.683], [-1.553, -0.901, -4.681], [-3.11, 1.792, -4.678], [-4.659, 4.488, -4.682], [-6.212, -3.586, -2.781], [-1.553, 4.483, -2.781], [-4.659, -0.897, -2.781], [-6.212, 1.793, -2.781], [-1.553, -0.897, -2.781], [-3.106, 1.793, -2.781], [-4.659, 4.483, -2.781], [-4.659, -2.69, -2.193], [-6.212, 0.0, -2.193], [-3.106, 0.0, -2.193], [-4.659, 2.69, -2.193], [0.0, 0.0, -2.193], [-1.553, 2.69, -2.193], [-3.106, 5.38, -2.193], [-4.659, -2.69, -0.294], [-6.212, 0.0, -0.294], [-3.106, 0.0, -0.294], [-4.659, 2.69, -0.294], [0.0, 0.0, -0.294], [-1.553, 2.69, -0.294], [-3.106, 5.38, -0.294], [-6.212, -3.586, 0.294], [-1.553, 4.483, 0.294], [-4.659, -0.897, 0.294], [-6.212, 1.793, 0.294], [-1.553, -0.897, 0.294], [-3.106, 1.793, 0.294], [-4.659, 4.483, 0.294], [-6.212, -3.586, 2.193], [-1.553, 4.483, 2.193], [-4.659, -0.897, 2.193], [-6.212, 1.793, 2.193], [-1.553, -0.897, 2.193], [-3.106, 1.793, 2.193], [-4.659, 4.483, 2.193], [-4.659, -2.69, 2.781], [-6.212, 0.0, 2.781], [-3.106, 0.0, 2.781], [-4.659, 2.69, 2.781], [0.0, 0.0, 2.781], [-1.553, 2.69, 2.781], [-3.106, 5.38, 2.781], [-4.66, -2.692, 4.684], [-6.214, -0.002, 4.674], [-3.108, -0.002, 4.679], [-4.661, 2.682, 4.679], [-0.0, -0.003, 4.685], [-1.555, 2.687, 4.686], [-3.103, 5.376, 4.678], [-6.214, -3.59, 5.274], [-1.548, 4.484, 5.274], [-4.664, -0.893, 5.268], [-6.212, 1.784, 5.275], [-1.557, -0.901, 5.268], [-3.11, 1.788, 5.275], [-4.655, 4.475, 5.263], [-4.649, 4.47, 7.155], [-1.563, -0.903, 7.165], [-4.668, -0.892, 7.163], [-1.542, 4.484, 7.174], [-6.215, 1.778, 7.177], [-3.114, 1.785, 7.18], [-6.215, -3.591, 7.185], [-4.636, -2.684, 7.724], [-1.559, 8.048, 7.747], [-1.568, 2.696, 7.75], [-3.102, 5.371, 7.761], [-4.672, 2.686, 7.772], [-3.115, -0.016, 7.767], [-6.208, -0.007, 7.813], [-4.613, -2.692, 9.604], [-1.564, 8.051, 9.647], [-3.088, 5.375, 9.645], [-1.576, 2.699, 9.647], [-4.683, 2.682, 9.674], [-3.139, -0.032, 9.672], [-6.201, -0.004, 9.745], [-6.169, -3.57, 10.094], [-3.162, 1.758, 10.243], [-1.558, -0.927, 10.322], [-4.638, 4.469, 10.327], [-6.227, 1.815, 10.354], [-1.566, 4.514, 10.356], [-4.661, -0.942, 10.382], [-1.548, 2.506, 11.736], [-6.2, -4.947, 12.107], [-3.124, -2.065, 12.25], [-2.454, 0.246, 12.32], [-5.452, -2.505, 12.321], [-3.143, 4.095, 12.515], [-6.104, 1.258, 12.756], [-5.482, 3.717, 12.906], [-2.372, 6.387, 12.903], [-4.478, -0.6, 13.551], [-6.997, -0.958, 13.628], [-3.834, 1.892, 13.644], [-1.209, 1.876, 13.812], [-7.291, 2.636, 14.464], [-4.181, 5.328, 14.489], [-2.152, -0.226, 14.656], [-5.205, -2.865, 14.678], [-2.534, 3.418, 15.299], [-5.662, 0.748, 15.27], [-5.013, 3.151, 15.535], [-1.911, 5.824, 15.525], [-0.873, 1.477, 16.095], [-4.052, -1.117, 15.947], [-3.396, 1.273, 16.23], [-6.505, -1.424, 16.239], [-3.787, 4.863, 16.933], [-6.921, 2.198, 16.925], [-1.747, -0.681, 17.093], [-4.815, -3.33, 17.102], [-2.102, 2.907, 17.811], [-5.212, 0.231, 17.793], [-4.69, 2.761, 17.935], [-1.572, 5.447, 17.932], [-0.443, 0.988, 18.588], [-3.559, -1.686, 18.626], [-2.932, 0.715, 18.895], [-6.032, -1.955, 18.885], [-6.593, 1.811, 19.307], [-3.494, 4.512, 19.322], [-1.32, -1.16, 19.613], [-4.413, -3.832, 19.618], [-1.69, 2.421, 20.248], [-4.809, -0.249, 20.306], [-1.178, 5.013, 20.377], [-4.327, 2.301, 20.374], [-6.258, -4.87, 21.072], [-3.143, -2.189, 21.19], [-2.606, 0.326, 21.343], [-5.71, -2.353, 21.336]]}}, {"contact_face": "(101)", "contact_strains_percent": [6.2, 0.6], "area_angstrom2": 33.4, "formula": "Al36N36Nb8Ni24", "electron_barrier_eV": 2.87, "hole_barrier_eV": 2.73, "interface_energy_J_per_m2": 2.3, "rough_electron_barrier_at_the_opposite_face_eV": 2.72, "k_mesh": [6, 4, 1], "largest_force_eV_per_angstrom": 0.031, "relaxation_settled": true, "thickest_mixed_layer_angstrom": 0.0, "contact_atoms": 32, "contact_atoms_over_3.6_angstrom_from_the_semiconductors": 19, "structure_from_the_learned_potential": {"lattice_angstrom": [[0.0, 5.38, 0.0], [-6.212, 0.0, 0.0], [0.522, -1.178, 34.796]], "species": ["Ni", "Nb", "Ni", "Ni", "Ni", "Ni", "Ni", "Nb", "Ni", "Nb", "N", "N", "N", "N", "Al", "Al", "Al", "Al", "N", "N", "N", "N", "Al", "Al", "Al", "Al", "N", "N", "N", "N", "Al", "Al", "Al", "Al", "N", "N", "N", "N", "Al", "Al", "Al", "Al", "N", "N", "N", "N", "Al", "Al", "Al", "Al", "N", "N", "N", "N", "Al", "Al", "Al", "Al", "N", "N", "N", "N", "Al", "Al", "Al", "Al", "N", "N", "N", "N", "Al", "Al", "Al", "Al", "N", "N", "N", "N", "Al", "Al", "Al", "Al", "Ni", "Ni", "Ni", "Ni", "Ni", "Nb", "Ni", "Nb", "Ni", "Ni", "Ni", "Ni", "Nb", "Ni", "Ni", "Nb", "Ni", "Ni", "Ni", "Ni", "Nb", "Ni"], "cartesian_positions_angstrom": [[-1.279, 2.841, -14.984], [-1.366, 0.146, -14.851], [-5.546, 1.516, -13.919], [-5.517, 4.163, -13.899], [-2.937, 1.515, -13.402], [-2.955, 4.164, -13.388], [-0.902, 0.096, -12.4], [-1.022, 2.83, -12.385], [-4.663, 2.814, -12.074], [-4.53, 0.176, -11.979], [-6.157, 0.001, -10.358], [-1.501, 2.69, -10.332], [-3.22, 0.0, -10.242], [-4.641, 2.675, -10.16], [-1.581, 4.512, -9.773], [-3.072, 1.801, -9.694], [-6.19, 1.776, -9.656], [-4.687, 4.415, -9.529], [-1.554, 4.492, -7.847], [-3.086, 1.799, -7.788], [-0.003, 1.782, -7.774], [-4.676, 4.476, -7.697], [-1.548, 2.705, -7.186], [-3.094, 0.007, -7.179], [-0.026, -0.001, -7.151], [-4.652, 2.665, -7.152], [-3.099, 5.38, -5.286], [-4.657, 2.679, -5.269], [-0.011, -0.0, -5.27], [-1.551, 2.698, -5.29], [-4.658, 4.482, -4.682], [-0.004, 1.794, -4.672], [-1.557, 4.482, -4.667], [-3.1, 1.792, -4.675], [-4.659, 4.483, -2.781], [0.0, 1.793, -2.781], [-1.553, 4.483, -2.781], [-3.106, 1.793, -2.781], [-3.106, 5.38, -2.193], [-4.659, 2.69, -2.193], [0.0, 0.0, -2.193], [-1.553, 2.69, -2.193], [-3.106, 5.38, -0.294], [-4.659, 2.69, -0.294], [0.0, 0.0, -0.294], [-1.553, 2.69, -0.294], [-4.659, 4.483, 0.294], [0.0, 1.793, 0.294], [-1.553, 4.483, 0.294], [-3.106, 1.793, 0.294], [-4.659, 4.483, 2.193], [0.0, 1.793, 2.193], [-1.553, 4.483, 2.193], [-3.106, 1.793, 2.193], [-3.106, 5.38, 2.781], [-4.659, 2.69, 2.781], [0.0, 0.0, 2.781], [-1.553, 2.69, 2.781], [-3.104, 5.381, 4.691], [-4.657, 2.688, 4.681], [-0.004, 0.002, 4.694], [-1.553, 2.69, 4.688], [-4.659, 4.478, 5.257], [0.002, 1.8, 5.264], [-1.556, 4.479, 5.27], [-3.106, 1.797, 5.265], [-4.659, 4.475, 7.16], [-3.104, 1.802, 7.179], [-6.206, 1.805, 7.178], [-1.559, 4.476, 7.195], [-6.202, 0.006, 7.711], [-3.125, 0.01, 7.729], [-1.55, 2.675, 7.761], [-4.652, 2.695, 7.771], [-6.204, 5.382, 9.608], [-3.14, 0.009, 9.633], [-4.634, 2.69, 9.712], [-1.548, 2.667, 9.723], [-1.573, 4.512, 10.096], [-4.673, 4.502, 10.295], [-6.164, 1.747, 10.328], [-3.12, 1.75, 10.379], [-1.386, 2.929, 11.978], [-1.332, 0.338, 12.18], [-5.022, 3.06, 12.404], [-4.988, 0.345, 12.481], [-3.083, 4.349, 13.376], [-3.003, 1.677, 13.465], [-0.304, 1.694, 13.889], [-0.418, 4.297, 13.963], [-4.599, 3.019, 14.931], [-4.614, 0.315, 14.952], [-2.092, 3.05, 15.426], [-2.084, 0.276, 15.409], [-0.048, 1.664, 16.395], [-0.132, 4.353, 16.499], [-3.663, 1.664, 16.85], [-3.755, 4.353, 16.964], [-1.714, 2.984, 17.895], [-1.716, 0.341, 17.89], [-5.388, 3.027, 18.427], [-5.39, 0.299, 18.422], [-3.346, 1.666, 19.385], [-3.438, 4.354, 19.47]]}, "structure_relaxed_in_r2scan": {"lattice_angstrom": [[0.0, 5.38, 0.0], [-6.212, 0.0, 0.0], [0.46, -1.171, 34.837]], "species": ["Ni", "Nb", "Ni", "Ni", "Ni", "Ni", "Ni", "Nb", "Ni", "Nb", "N", "N", "N", "N", "Al", "Al", "Al", "Al", "N", "N", "N", "N", "Al", "Al", "Al", "Al", "N", "N", "N", "N", "Al", "Al", "Al", "Al", "N", "N", "N", "N", "Al", "Al", "Al", "Al", "N", "N", "N", "N", "Al", "Al", "Al", "Al", "N", "N", "N", "N", "Al", "Al", "Al", "Al", "N", "N", "N", "N", "Al", "Al", "Al", "Al", "N", "N", "N", "N", "Al", "Al", "Al", "Al", "N", "N", "N", "N", "Al", "Al", "Al", "Al", "Ni", "Ni", "Ni", "Ni", "Ni", "Nb", "Ni", "Nb", "Ni", "Ni", "Ni", "Ni", "Nb", "Ni", "Ni", "Nb", "Ni", "Ni", "Ni", "Ni", "Nb", "Ni"], "cartesian_positions_angstrom": [[-1.205, 2.825, -14.988], [-1.273, 0.135, -14.846], [-5.461, 1.498, -13.914], [-5.434, 4.147, -13.904], [-2.877, 1.511, -13.425], [-2.874, 4.14, -13.415], [-0.739, 0.088, -12.389], [-0.979, 2.8, -12.393], [-4.598, 2.812, -12.041], [-4.392, 0.153, -12.006], [-6.173, 0.005, -10.319], [-1.49, 2.69, -10.332], [-3.219, 0.008, -10.194], [-4.636, 2.691, -10.14], [-1.577, 4.515, -9.78], [-3.065, 1.812, -9.691], [-6.18, 1.775, -9.661], [-4.706, 4.436, -9.532], [-1.558, 4.487, -7.826], [-3.085, 1.802, -7.77], [-0.003, 1.784, -7.759], [-4.682, 4.48, -7.683], [-1.547, 2.706, -7.184], [-3.097, 0.006, -7.188], [-0.031, 0.001, -7.156], [-4.652, 2.669, -7.16], [-3.102, 5.383, -5.28], [-4.658, 2.682, -5.264], [-0.013, 0.001, -5.262], [-1.551, 2.699, -5.278], [-4.66, 4.483, -4.69], [-0.003, 1.795, -4.678], [-1.559, 4.484, -4.674], [-3.101, 1.793, -4.682], [-4.659, 4.483, -2.781], [0.0, 1.793, -2.781], [-1.553, 4.483, -2.781], [-3.106, 1.793, -2.781], [-3.106, 5.38, -2.193], [-4.659, 2.69, -2.193], [0.0, 0.0, -2.193], [-1.553, 2.69, -2.193], [-3.106, 5.38, -0.294], [-4.659, 2.69, -0.294], [0.0, 0.0, -0.294], [-1.553, 2.69, -0.294], [-4.659, 4.483, 0.294], [0.0, 1.793, 0.294], [-1.553, 4.483, 0.294], [-3.106, 1.793, 0.294], [-4.659, 4.483, 2.193], [0.0, 1.793, 2.193], [-1.553, 4.483, 2.193], [-3.106, 1.793, 2.193], [-3.106, 5.38, 2.781], [-4.659, 2.69, 2.781], [0.0, 0.0, 2.781], [-1.553, 2.69, 2.781], [-3.102, 5.382, 4.682], [-4.655, 2.688, 4.676], [-0.002, 0.002, 4.687], [-1.552, 2.692, 4.678], [-4.655, 4.479, 5.263], [0.001, 1.802, 5.272], [-1.555, 4.479, 5.279], [-3.102, 1.797, 5.275], [-4.654, 4.476, 7.153], [-3.098, 1.798, 7.178], [-6.208, 1.808, 7.172], [-1.558, 4.472, 7.189], [-6.199, 0.007, 7.721], [-3.121, 0.006, 7.755], [-1.548, 2.677, 7.796], [-4.65, 2.694, 7.783], [-6.196, 5.383, 9.588], [-3.138, -0.002, 9.644], [-4.635, 2.686, 9.689], [-1.545, 2.674, 9.746], [-1.553, 4.53, 10.147], [-4.685, 4.489, 10.319], [-6.149, 1.737, 10.35], [-3.132, 1.748, 10.389], [-1.392, 2.925, 12.011], [-1.374, 0.31, 12.248], [-5.053, 3.065, 12.472], [-5.003, 0.338, 12.503], [-3.125, 4.336, 13.445], [-3.056, 1.675, 13.497], [-0.321, 1.67, 13.913], [-0.443, 4.277, 13.998], [-4.633, 3.016, 14.991], [-4.642, 0.3, 14.989], [-2.113, 3.029, 15.448], [-2.104, 0.274, 15.428], [-0.068, 1.655, 16.434], [-0.144, 4.344, 16.54], [-3.674, 1.651, 16.871], [-3.761, 4.346, 17.001], [-1.723, 2.994, 17.932], [-1.726, 0.312, 17.927], [-5.382, 3.012, 18.455], [-5.382, 0.303, 18.452], [-3.344, 1.656, 19.388], [-3.432, 4.345, 19.502]]}}, {"contact_face": "(001)", "contact_strains_percent": [6.2, -1.8], "area_angstrom2": 66.8, "formula": "Al72N72Nb18Ni52", "electron_barrier_eV": 3.07, "hole_barrier_eV": 2.53, "interface_energy_J_per_m2": 2.47, "rough_electron_barrier_at_the_opposite_face_eV": 2.39, "k_mesh": [6, 2, 1], "largest_force_eV_per_angstrom": 0.033, "relaxation_settled": true, "thickest_mixed_layer_angstrom": 0.0, "contact_atoms": 70, "contact_atoms_over_3.6_angstrom_from_the_semiconductors": 47, "structure_from_the_learned_potential": {"lattice_angstrom": [[0.0, 5.38, 0.0], [-12.424, 0.0, 0.0], [-5.208, -1.793, 35.712]], "species": ["Ni", "Ni", "Ni", "Ni", "Ni", "Ni", "Ni", "Ni", "Ni", "Nb", "Nb", "Nb", "Ni", "Nb", "Ni", "Ni", "Nb", "Nb", "Ni", "Ni", "Ni", "Ni", "N", "N", "N", "N", "N", "N", "N", "N", "Al", "Al", "Al", "Al", "Al", "Al", "Al", "Al", "N", "N", "N", "N", "N", "N", "N", "N", "Al", "Al", "Al", "Al", "Al", "Al", "Al", "Al", "N", "N", "N", "N", "N", "N", "N", "N", "Al", "Al", "Al", "Al", "Al", "Al", "Al", "Al", "N", "N", "N", "N", "N", "N", "N", "N", "Al", "Al", "Al", "Al", "Al", "Al", "Al", "Al", "N", "N", "N", "N", "N", "N", "N", "N", "Al", "Al", "Al", "Al", "Al", "Al", "Al", "Al", "N", "N", "N", "N", "N", "N", "N", "N", "Al", "Al", "Al", "Al", "Al", "Al", "Al", "Al", "N", "N", "N", "N", "N", "N", "N", "N", "Al", "Al", "Al", "Al", "Al", "Al", "Al", "Al", "N", "N", "N", "N", "N", "N", "N", "N", "Al", "Al", "Al", "Al", "Al", "Al", "Al", "Al", "N", "N", "N", "N", "N", "N", "N", "N", "Al", "Al", "Al", "Al", "Al", "Al", "Al", "Al", "Ni", "Ni", "Ni", "Ni", "Ni", "Ni", "Ni", "Ni", "Ni", "Nb", "Nb", "Nb", "Nb", "Nb", "Nb", "Ni", "Ni", "Ni", "Ni", "Ni", "Ni", "Ni", "Ni", "Ni", "Ni", "Ni", "Ni", "Ni", "Ni", "Ni", "Ni", "Ni", "Ni", "Nb", "Nb", "Nb", "Nb", "Nb", "Nb", "Ni", "Ni", "Ni", "Ni", "Ni", "Ni", "Ni", "Ni", "Ni"], "cartesian_positions_angstrom": [[-10.873, 2.151, -14.677], [-10.875, 4.726, -14.676], [-2.609, 4.739, -14.451], [-6.715, 4.734, -14.447], [-2.586, 2.152, -14.347], [-6.736, 2.151, -14.341], [-8.852, 3.494, -14.034], [-0.476, 3.497, -14.038], [-4.66, 3.439, -13.912], [-0.49, 0.773, -13.958], [-8.835, 0.771, -13.953], [-4.661, 0.744, -13.636], [-10.873, 0.724, -12.458], [-10.873, 3.184, -12.334], [-2.66, 0.62, -12.247], [-6.658, 0.615, -12.243], [-3.043, 3.583, -12.034], [-6.264, 3.579, -12.03], [-8.346, 2.36, -12.073], [-0.962, 2.356, -12.074], [-8.922, 4.757, -11.949], [-0.402, 4.756, -11.953], [-4.66, 2.766, -10.416], [-3.107, 5.313, -10.352], [-6.208, 5.313, -10.349], [-1.643, 2.701, -10.245], [-10.87, 2.739, -10.242], [-7.675, 2.7, -10.241], [-9.302, -0.002, -10.161], [-0.012, -0.003, -10.164], [-3.151, 1.732, -9.72], [-6.167, 1.731, -9.717], [-9.308, 1.806, -9.692], [-0.01, 1.805, -9.693], [-4.657, 4.503, -9.651], [-1.546, 4.493, -9.604], [-7.77, 4.492, -9.602], [-10.87, 4.521, -9.604], [-3.131, 1.774, -7.827], [-6.187, 1.774, -7.826], [-4.659, 4.48, -7.788], [-9.308, 1.804, -7.789], [-0.01, 1.804, -7.79], [-1.573, 4.482, -7.743], [-7.744, 4.482, -7.741], [-10.871, 4.493, -7.73], [-4.659, 2.681, -7.178], [-7.753, 2.678, -7.177], [-1.566, 2.678, -7.179], [-10.871, 2.69, -7.17], [-9.313, 0.011, -7.161], [-0.006, 0.011, -7.161], [-6.204, 0.0, -7.152], [-3.114, 0.0, -7.153], [-9.313, 0.002, -5.273], [-10.871, 2.686, -5.278], [-6.205, 5.382, -5.275], [-7.756, 2.684, -5.286], [-3.113, 5.382, -5.276], [-4.659, 2.688, -5.292], [-0.005, 0.002, -5.274], [-1.562, 2.684, -5.287], [-10.871, 4.483, -4.678], [-0.002, 1.793, -4.674], [-7.764, 4.48, -4.677], [-9.317, 1.793, -4.674], [-4.659, 4.48, -4.67], [-6.21, 1.793, -4.67], [-1.554, 4.48, -4.677], [-3.108, 1.793, -4.67], [-10.871, 4.483, -2.781], [0.0, 1.793, -2.781], [-7.765, 4.483, -2.781], [-9.318, 1.793, -2.781], [-4.659, 4.483, -2.781], [-6.212, 1.793, -2.781], [-1.553, 4.483, -2.781], [-3.106, 1.793, -2.781], [-9.318, 0.0, -2.193], [-10.871, 2.69, -2.193], [-6.212, 5.38, -2.193], [-7.765, 2.69, -2.193], [-3.106, 5.38, -2.193], [-4.659, 2.69, -2.193], [0.0, 0.0, -2.193], [-1.553, 2.69, -2.193], [-9.318, 0.0, -0.294], [-10.871, 2.69, -0.294], [-6.212, 5.38, -0.294], [-7.765, 2.69, -0.294], [-3.106, 5.38, -0.294], [-4.659, 2.69, -0.294], [0.0, 0.0, -0.294], [-1.553, 2.69, -0.294], [-10.871, 4.483, 0.294], [0.0, 1.793, 0.294], [-7.765, 4.483, 0.294], [-9.318, 1.793, 0.294], [-4.659, 4.483, 0.294], [-6.212, 1.793, 0.294], [-1.553, 4.483, 0.294], [-3.106, 1.793, 0.294], [-10.871, 4.483, 2.193], [0.0, 1.793, 2.193], [-7.765, 4.483, 2.193], [-9.318, 1.793, 2.193], [-4.659, 4.483, 2.193], [-6.212, 1.793, 2.193], [-1.553, 4.483, 2.193], [-3.106, 1.793, 2.193], [-9.318, 0.0, 2.781], [-10.871, 2.69, 2.781], [-6.212, 5.38, 2.781], [-7.765, 2.69, 2.781], [-3.106, 5.38, 2.781], [-4.659, 2.69, 2.781], [0.0, 0.0, 2.781], [-1.553, 2.69, 2.781], [-9.313, -0.0, 4.691], [-10.864, 2.69, 4.684], [-6.218, 5.379, 4.692], [-7.765, 2.692, 4.688], [-3.111, 5.38, 4.684], [-4.666, 2.69, 4.685], [0.004, 0.0, 4.683], [-1.553, 2.69, 4.681], [-10.865, 4.482, 5.265], [0.005, 1.797, 5.254], [-7.766, 4.479, 5.285], [-9.312, 1.793, 5.274], [-4.666, 4.482, 5.266], [-6.219, 1.793, 5.274], [-1.553, 4.486, 5.25], [-3.112, 1.797, 5.255], [-1.552, 4.49, 7.157], [-12.417, 1.802, 7.159], [-3.112, 1.802, 7.16], [-10.869, 4.482, 7.177], [-4.662, 4.483, 7.179], [-9.309, 1.792, 7.188], [-6.221, 1.792, 7.189], [-7.766, 4.476, 7.212], [0.0, 0.01, 7.712], [-3.105, 0.009, 7.71], [-1.552, 2.694, 7.714], [-10.862, 2.688, 7.751], [-4.669, 2.687, 7.75], [-9.324, 0.004, 7.767], [-6.209, 0.004, 7.766], [-7.766, 2.68, 7.798], [-0.018, 0.019, 9.632], [-1.553, 2.697, 9.623], [-3.088, 0.015, 9.63], [-10.861, 2.683, 9.668], [-4.672, 2.681, 9.668], [-9.346, 5.373, 9.694], [-6.193, 5.372, 9.694], [-7.769, 2.673, 9.745], [-1.551, 4.48, 10.214], [-7.77, 4.497, 10.252], [-10.919, 4.474, 10.253], [-4.618, 4.476, 10.239], [-0.013, 1.811, 10.257], [-3.093, 1.808, 10.249], [-9.345, 1.769, 10.404], [-6.194, 1.769, 10.41], [-7.803, 2.915, 12.241], [-11.966, 0.283, 12.301], [-3.606, 0.286, 12.283], [-3.651, 3.057, 12.324], [-11.932, 3.06, 12.355], [-7.808, 0.336, 12.418], [-1.573, 1.637, 12.845], [-9.863, 1.664, 12.976], [-5.738, 1.668, 12.961], [-5.764, 4.374, 13.089], [-9.832, 4.36, 13.137], [-1.578, 4.284, 13.183], [-11.935, 1.638, 14.467], [-3.646, 1.645, 14.42], [-7.808, 1.726, 14.504], [-11.922, 4.346, 14.682], [-3.67, 4.352, 14.621], [-7.796, 4.373, 14.702], [-5.736, 0.316, 15.252], [-5.723, 3.045, 15.252], [-9.865, 0.295, 15.314], [-9.876, 3.054, 15.319], [-1.575, 0.284, 15.282], [-1.573, 2.994, 15.293], [-3.659, 2.977, 16.68], [-7.815, 2.992, 16.772], [-11.921, 2.961, 16.759], [-3.656, 0.349, 16.681], [-7.815, 0.366, 16.763], [-11.918, 0.352, 16.756], [-1.556, 1.655, 17.382], [-5.757, 1.673, 17.361], [-9.867, 1.668, 17.446], [-1.571, 4.35, 17.489], [-5.74, 4.366, 17.47], [-9.874, 4.36, 17.587], [-3.66, 1.667, 18.839], [-7.832, 1.65, 18.992], [-11.906, 1.644, 18.991], [-3.657, 4.349, 18.971], [-7.798, 4.359, 19.134], [-11.938, 4.355, 19.142], [-1.562, 3.005, 19.622], [-5.75, 3.013, 19.613], [-9.869, 3.071, 19.807], [-1.566, 0.328, 19.629], [-5.748, 0.333, 19.621], [-9.868, 0.235, 19.83]]}, "structure_relaxed_in_r2scan": {"lattice_angstrom": [[0.0, 5.38, 0.0], [-12.424, 0.0, 0.0], [-5.209, -1.799, 35.707]], "species": ["Ni", "Ni", "Ni", "Ni", "Ni", "Ni", "Ni", "Ni", "Ni", "Nb", "Nb", "Nb", "Ni", "Nb", "Ni", "Ni", "Nb", "Nb", "Ni", "Ni", "Ni", "Ni", "N", "N", "N", "N", "N", "N", "N", "N", "Al", "Al", "Al", "Al", "Al", "Al", "Al", "Al", "N", "N", "N", "N", "N", "N", "N", "N", "Al", "Al", "Al", "Al", "Al", "Al", "Al", "Al", "N", "N", "N", "N", "N", "N", "N", "N", "Al", "Al", "Al", "Al", "Al", "Al", "Al", "Al", "N", "N", "N", "N", "N", "N", "N", "N", "Al", "Al", "Al", "Al", "Al", "Al", "Al", "Al", "N", "N", "N", "N", "N", "N", "N", "N", "Al", "Al", "Al", "Al", "Al", "Al", "Al", "Al", "N", "N", "N", "N", "N", "N", "N", "N", "Al", "Al", "Al", "Al", "Al", "Al", "Al", "Al", "N", "N", "N", "N", "N", "N", "N", "N", "Al", "Al", "Al", "Al", "Al", "Al", "Al", "Al", "N", "N", "N", "N", "N", "N", "N", "N", "Al", "Al", "Al", "Al", "Al", "Al", "Al", "Al", "N", "N", "N", "N", "N", "N", "N", "N", "Al", "Al", "Al", "Al", "Al", "Al", "Al", "Al", "Ni", "Ni", "Ni", "Ni", "Ni", "Ni", "Ni", "Ni", "Ni", "Nb", "Nb", "Nb", "Nb", "Nb", "Nb", "Ni", "Ni", "Ni", "Ni", "Ni", "Ni", "Ni", "Ni", "Ni", "Ni", "Ni", "Ni", "Ni", "Ni", "Ni", "Ni", "Ni", "Ni", "Nb", "Nb", "Nb", "Nb", "Nb", "Nb", "Ni", "Ni", "Ni", "Ni", "Ni", "Ni", "Ni", "Ni", "Ni"], "cartesian_positions_angstrom": [[-10.871, 2.138, -14.664], [-10.871, 4.714, -14.668], [-2.592, 4.729, -14.412], [-6.727, 4.723, -14.41], [-2.565, 2.131, -14.289], [-6.752, 2.128, -14.287], [-8.862, 3.503, -14.0], [-0.459, 3.508, -14.009], [-4.659, 3.419, -13.861], [-0.486, 0.767, -13.991], [-8.832, 0.763, -13.988], [-4.658, 0.711, -13.631], [-10.871, 0.734, -12.49], [-10.871, 3.205, -12.334], [-2.649, 0.596, -12.201], [-6.667, 0.593, -12.2], [-3.066, 3.533, -12.014], [-6.253, 3.528, -12.015], [-8.359, 2.304, -12.074], [-0.961, 2.31, -12.08], [-8.939, 4.791, -11.924], [-0.378, 4.793, -11.928], [-4.659, 2.769, -10.397], [-3.107, 5.316, -10.323], [-6.211, 5.316, -10.322], [-1.622, 2.696, -10.208], [-10.871, 2.748, -10.232], [-7.696, 2.696, -10.206], [-9.301, 0.005, -10.122], [-0.017, 0.005, -10.124], [-3.143, 1.732, -9.717], [-6.175, 1.731, -9.716], [-9.311, 1.815, -9.684], [-0.007, 1.814, -9.686], [-4.659, 4.509, -9.655], [-1.548, 4.489, -9.61], [-7.769, 4.489, -9.609], [-10.871, 4.53, -9.608], [-3.131, 1.776, -7.806], [-6.187, 1.776, -7.805], [-4.659, 4.478, -7.776], [-9.314, 1.808, -7.764], [-0.004, 1.808, -7.765], [-1.576, 4.484, -7.729], [-7.742, 4.484, -7.728], [-10.871, 4.494, -7.716], [-4.659, 2.682, -7.178], [-7.753, 2.68, -7.184], [-1.565, 2.68, -7.184], [-10.871, 2.695, -7.165], [-9.312, 0.012, -7.168], [-0.006, 0.012, -7.168], [-6.202, 0.001, -7.155], [-3.116, 0.001, -7.156], [-9.312, 0.003, -5.268], [-10.871, 2.688, -5.265], [-6.205, 5.384, -5.267], [-7.756, 2.685, -5.28], [-3.113, 5.384, -5.267], [-4.659, 2.692, -5.282], [-0.006, 0.003, -5.268], [-1.562, 2.685, -5.28], [-10.871, 4.485, -4.683], [-0.002, 1.794, -4.679], [-7.764, 4.481, -4.683], [-9.316, 1.794, -4.679], [-4.659, 4.483, -4.673], [-6.21, 1.795, -4.674], [-1.554, 4.481, -4.683], [-3.108, 1.795, -4.674], [-10.871, 4.483, -2.781], [0.0, 1.793, -2.781], [-7.765, 4.483, -2.781], [-9.318, 1.793, -2.781], [-4.659, 4.483, -2.781], [-6.212, 1.793, -2.781], [-1.553, 4.483, -2.781], [-3.106, 1.793, -2.781], [-9.318, 0.0, -2.193], [-10.871, 2.69, -2.193], [-6.212, 5.38, -2.193], [-7.765, 2.69, -2.193], [-3.106, 5.38, -2.193], [-4.659, 2.69, -2.193], [0.0, 0.0, -2.193], [-1.553, 2.69, -2.193], [-9.318, 0.0, -0.294], [-10.871, 2.69, -0.294], [-6.212, 5.38, -0.294], [-7.765, 2.69, -0.294], [-3.106, 5.38, -0.294], [-4.659, 2.69, -0.294], [0.0, 0.0, -0.294], [-1.553, 2.69, -0.294], [-10.871, 4.483, 0.294], [0.0, 1.793, 0.294], [-7.765, 4.483, 0.294], [-9.318, 1.793, 0.294], [-4.659, 4.483, 0.294], [-6.212, 1.793, 0.294], [-1.553, 4.483, 0.294], [-3.106, 1.793, 0.294], [-10.871, 4.483, 2.193], [0.0, 1.793, 2.193], [-7.765, 4.483, 2.193], [-9.318, 1.793, 2.193], [-4.659, 4.483, 2.193], [-6.212, 1.793, 2.193], [-1.553, 4.483, 2.193], [-3.106, 1.793, 2.193], [-9.318, 0.0, 2.781], [-10.871, 2.69, 2.781], [-6.212, 5.38, 2.781], [-7.765, 2.69, 2.781], [-3.106, 5.38, 2.781], [-4.659, 2.69, 2.781], [0.0, 0.0, 2.781], [-1.553, 2.69, 2.781], [-9.313, 0.0, 4.684], [-10.865, 2.691, 4.678], [-6.218, 5.38, 4.684], [-7.765, 2.692, 4.683], [-3.111, 5.381, 4.675], [-4.666, 2.691, 4.678], [0.004, 0.001, 4.675], [-1.553, 2.69, 4.671], [-10.866, 4.483, 5.274], [0.004, 1.798, 5.262], [-7.766, 4.48, 5.292], [-9.313, 1.793, 5.281], [-4.665, 4.484, 5.273], [-6.218, 1.793, 5.28], [-1.553, 4.485, 5.256], [-3.11, 1.798, 5.261], [-1.552, 4.488, 7.144], [-12.418, 1.804, 7.154], [-3.11, 1.804, 7.152], [-10.868, 4.483, 7.174], [-4.662, 4.484, 7.173], [-9.311, 1.79, 7.183], [-6.221, 1.789, 7.182], [-7.766, 4.477, 7.207], [-0.006, 0.011, 7.732], [-3.099, 0.011, 7.728], [-1.552, 2.698, 7.739], [-10.864, 2.687, 7.77], [-4.667, 2.686, 7.763], [-9.326, 0.003, 7.788], [-6.208, 0.002, 7.786], [-7.766, 2.678, 7.809], [-0.026, 0.022, 9.62], [-1.552, 2.702, 9.63], [-3.079, 0.021, 9.616], [-10.857, 2.68, 9.67], [-4.674, 2.678, 9.661], [-9.346, 5.373, 9.702], [-6.189, 5.37, 9.7], [-7.765, 2.666, 9.73], [-1.552, 4.49, 10.278], [-7.769, 4.489, 10.272], [-10.934, 4.478, 10.264], [-4.598, 4.477, 10.243], [-0.015, 1.808, 10.271], [-3.091, 1.808, 10.263], [-9.337, 1.775, 10.411], [-6.194, 1.774, 10.413], [-7.808, 2.967, 12.331], [-11.981, 0.261, 12.359], [-3.582, 0.264, 12.327], [-3.656, 3.033, 12.379], [-11.921, 3.03, 12.41], [-7.815, 0.34, 12.454], [-1.569, 1.624, 12.931], [-9.848, 1.664, 13.006], [-5.752, 1.67, 12.976], [-5.741, 4.41, 13.085], [-9.858, 4.387, 13.15], [-1.572, 4.222, 13.192], [-11.93, 1.617, 14.49], [-3.648, 1.623, 14.439], [-7.804, 1.728, 14.548], [-11.926, 4.326, 14.748], [-3.662, 4.337, 14.659], [-7.796, 4.37, 14.748], [-5.747, 0.322, 15.263], [-5.726, 3.039, 15.263], [-9.853, 0.303, 15.339], [-9.869, 3.042, 15.342], [-1.571, 0.271, 15.298], [-1.57, 2.945, 15.316], [-3.663, 2.98, 16.71], [-7.819, 2.995, 16.813], [-11.906, 2.953, 16.807], [-3.658, 0.321, 16.708], [-7.821, 0.349, 16.811], [-11.906, 0.331, 16.798], [-1.542, 1.636, 17.402], [-5.763, 1.667, 17.37], [-9.867, 1.66, 17.484], [-1.566, 4.332, 17.496], [-5.738, 4.363, 17.481], [-9.87, 4.351, 17.612], [-3.657, 1.648, 18.836], [-7.835, 1.642, 19.028], [-11.897, 1.63, 19.03], [-3.655, 4.338, 18.982], [-7.792, 4.348, 19.182], [-11.943, 4.341, 19.185], [-1.564, 2.967, 19.619], [-5.744, 2.983, 19.609], [-9.869, 3.043, 19.826], [-1.561, 0.337, 19.634], [-5.751, 0.345, 19.626], [-9.865, 0.232, 19.855]]}}, {"contact_face": "(010)", "contact_strains_percent": [3.3, -4.3], "area_angstrom2": 75.2, "formula": "Al81N81Nb21Ni58", "electron_barrier_eV": 2.84, "hole_barrier_eV": 2.77, "interface_energy_J_per_m2": 2.62, "rough_electron_barrier_at_the_opposite_face_eV": 2.57, "k_mesh": [4, 4, 1], "largest_force_eV_per_angstrom": 0.055, "relaxation_settled": true, "thickest_mixed_layer_angstrom": 0.0, "contact_atoms": 79, "contact_atoms_over_3.6_angstrom_from_the_semiconductors": 50, "structure_from_the_learned_potential": {"lattice_angstrom": [[9.318, 0.0, 0.0], [-4.659, 8.069, 0.0], [-3.679, -0.646, 35.712]], "species": ["Ni", "Ni", "Ni", "Nb", "Nb", "Ni", "Nb", "Nb", "Ni", "Ni", "Ni", "Ni", "Ni", "Ni", "Ni", "Ni", "Nb", "Ni", "Nb", "Ni", "Nb", "Ni", "Nb", "Nb", "N", "N", "N", "N", "N", "N", "N", "N", "N", "Al", "Al", "Al", "Al", "Al", "Al", "Al", "Al", "Al", "N", "N", "N", "N", "N", "N", "N", "N", "N", "Al", "Al", "Al", "Al", "Al", "Al", "Al", "Al", "Al", "N", "N", "N", "N", "N", "N", "N", "N", "N", "Al", "Al", "Al", "Al", "Al", "Al", "Al", "Al", "Al", "N", "N", "N", "N", "N", "N", "N", "N", "N", "Al", "Al", "Al", "Al", "Al", "Al", "Al", "Al", "Al", "N", "N", "N", "N", "N", "N", "N", "N", "N", "Al", "Al", "Al", "Al", "Al", "Al", "Al", "Al", "Al", "N", "N", "N", "N", "N", "N", "N", "N", "N", "Al", "Al", "Al", "Al", "Al", "Al", "Al", "Al", "Al", "N", "N", "N", "N", "N", "N", "N", "N", "N", "Al", "Al", "Al", "Al", "Al", "Al", "Al", "Al", "Al", "N", "N", "N", "N", "N", "N", "N", "N", "N", "Al", "Al", "Al", "Al", "Al", "Al", "Al", "Al", "Al", "N", "N", "N", "N", "N", "N", "N", "N", "N", "Al", "Al", "Al", "Al", "Al", "Al", "Al", "Al", "Al", "Ni", "Ni", "Ni", "Ni", "Ni", "Ni", "Ni", "Ni", "Ni", "Ni", "Nb", "Nb", "Nb", "Ni", "Nb", "Ni", "Ni", "Ni", "Ni", "Ni", "Ni", "Ni", "Ni", "Ni", "Ni", "Ni", "Ni", "Nb", "Nb", "Nb", "Nb", "Ni", "Ni", "Ni", "Ni", "Ni", "Ni", "Ni", "Ni", "Ni", "Ni", "Ni", "Ni", "Nb", "Nb", "Nb", "Nb", "Ni", "Ni", "Ni", "Ni", "Ni", "Ni", "Ni", "Ni"], "cartesian_positions_angstrom": [[8.038, 2.101, -14.883], [5.742, 6.086, -14.816], [2.216, 4.085, -14.788], [3.21, 6.442, -14.815], [1.994, 0.389, -14.789], [4.56, 0.08, -14.773], [5.51, 2.413, -14.745], [-0.316, 4.515, -14.75], [6.746, 0.421, -13.625], [4.328, 4.455, -13.592], [0.766, 2.488, -13.586], [1.009, 6.297, -13.545], [3.242, 2.182, -13.512], [6.82, 4.248, -13.498], [9.129, 0.231, -13.491], [-1.512, 6.608, -13.444], [7.833, 2.376, -12.312], [3.167, 6.435, -12.313], [5.656, 6.123, -12.199], [-0.261, 4.705, -12.193], [2.206, 4.08, -12.192], [5.245, 2.674, -12.154], [4.739, 0.245, -12.159], [1.656, 0.816, -11.88], [3.024, 5.34, -10.411], [1.632, 2.689, -10.326], [3.147, 0.063, -10.316], [1.429, 8.046, -10.318], [6.159, 5.45, -10.272], [0.131, 0.028, -10.262], [7.786, 2.619, -10.262], [-0.049, 5.315, -10.247], [4.716, 2.714, -10.228], [3.083, 7.206, -9.818], [-1.61, 4.464, -9.729], [4.622, 4.493, -9.709], [6.195, 1.75, -9.662], [0.047, 1.808, -9.634], [3.199, 1.851, -9.622], [-0.026, 7.081, -9.625], [1.482, 4.491, -9.592], [-3.048, 7.186, -9.558], [3.109, 7.177, -7.878], [-1.584, 4.467, -7.809], [4.641, 4.499, -7.805], [6.219, 1.778, -7.773], [0.019, 1.807, -7.77], [3.119, 1.798, -7.753], [-0.016, 7.15, -7.758], [1.548, 4.481, -7.747], [-3.078, 7.178, -7.72], [1.559, 8.054, -7.192], [9.308, -0.001, -7.188], [3.106, 5.402, -7.184], [7.761, 2.686, -7.173], [4.676, 2.703, -7.17], [6.202, 5.367, -7.166], [-0.034, 5.358, -7.158], [1.567, 2.688, -7.139], [3.124, 0.01, -7.127], [-0.007, -0.002, -5.295], [-1.551, 2.688, -5.284], [-3.11, 5.375, -5.279], [3.112, 0.004, -5.256], [1.557, 2.688, -5.265], [-0.009, 5.372, -5.276], [6.215, -0.009, -5.295], [4.664, 2.695, -5.281], [3.105, 5.388, -5.292], [3.105, 7.174, -4.672], [6.214, 1.788, -4.68], [4.655, 4.486, -4.673], [-3.109, 7.172, -4.677], [-0.001, 1.79, -4.674], [-1.559, 4.477, -4.669], [0.004, 7.168, -4.671], [3.113, 1.798, -4.665], [1.552, 4.486, -4.674], [3.106, 7.173, -2.781], [6.212, 1.793, -2.781], [4.659, 4.483, -2.781], [-3.106, 7.173, -2.781], [0.0, 1.793, -2.781], [-1.553, 4.483, -2.781], [0.0, 7.173, -2.781], [3.106, 1.793, -2.781], [1.553, 4.483, -2.781], [0.0, 0.0, -2.193], [-1.553, 2.69, -2.193], [-3.106, 5.38, -2.193], [3.106, 0.0, -2.193], [1.553, 2.69, -2.193], [0.0, 5.38, -2.193], [6.212, 0.0, -2.193], [4.659, 2.69, -2.193], [3.106, 5.38, -2.193], [0.0, 0.0, -0.294], [-1.553, 2.69, -0.294], [-3.106, 5.38, -0.294], [3.106, 0.0, -0.294], [1.553, 2.69, -0.294], [0.0, 5.38, -0.294], [6.212, 0.0, -0.294], [4.659, 2.69, -0.294], [3.106, 5.38, -0.294], [3.106, 7.173, 0.294], [6.212, 1.793, 0.294], [4.659, 4.483, 0.294], [-3.106, 7.173, 0.294], [0.0, 1.793, 0.294], [-1.553, 4.483, 0.294], [0.0, 7.173, 0.294], [3.106, 1.793, 0.294], [1.553, 4.483, 0.294], [3.106, 7.173, 2.193], [6.212, 1.793, 2.193], [4.659, 4.483, 2.193], [-3.106, 7.173, 2.193], [0.0, 1.793, 2.193], [-1.553, 4.483, 2.193], [0.0, 7.173, 2.193], [3.106, 1.793, 2.193], [1.553, 4.483, 2.193], [0.0, 0.0, 2.781], [-1.553, 2.69, 2.781], [-3.106, 5.38, 2.781], [3.106, 0.0, 2.781], [1.553, 2.69, 2.781], [0.0, 5.38, 2.781], [6.212, 0.0, 2.781], [4.659, 2.69, 2.781], [3.106, 5.38, 2.781], [0.003, -0.005, 4.691], [-1.56, 2.69, 4.688], [-3.106, 5.385, 4.689], [3.103, -0.004, 4.697], [1.556, 2.687, 4.682], [-0.0, 5.385, 4.689], [6.206, -0.001, 4.687], [4.66, 2.692, 4.688], [3.114, 5.382, 4.689], [3.101, 7.178, 5.261], [6.206, 1.788, 5.269], [4.666, 4.484, 5.27], [-3.106, 7.169, 5.282], [-0.002, 1.793, 5.247], [-1.556, 4.487, 5.258], [-0.001, 7.176, 5.276], [3.111, 1.792, 5.262], [1.557, 4.484, 5.247], [1.562, 4.484, 7.141], [-0.005, 1.795, 7.143], [3.092, 7.189, 7.173], [-1.555, 4.49, 7.166], [3.117, 1.79, 7.174], [6.2, 1.779, 7.187], [4.679, 4.486, 7.191], [-0.004, 7.182, 7.209], [-3.106, 7.167, 7.229], [1.552, 2.688, 7.698], [7.758, 2.692, 7.704], [3.11, 5.39, 7.715], [0.012, 5.367, 7.72], [9.298, 0.017, 7.736], [4.659, 2.692, 7.765], [3.105, 0.016, 7.764], [1.551, 8.068, 7.78], [-3.089, 5.364, 7.786], [1.547, 2.664, 9.582], [7.74, 2.696, 9.594], [3.103, 5.403, 9.597], [0.037, 5.352, 9.616], [9.283, 0.042, 9.655], [4.668, 2.691, 9.697], [3.087, 0.023, 9.739], [1.54, 8.047, 9.78], [-3.066, 5.347, 9.776], [-3.177, 7.202, 10.198], [1.592, 4.444, 10.229], [-0.016, 1.845, 10.231], [-0.04, 7.085, 10.246], [6.229, 1.822, 10.285], [4.605, 4.475, 10.319], [3.073, 1.874, 10.328], [-1.415, 4.416, 10.335], [3.141, 7.158, 10.346], [-2.879, 5.562, 11.912], [-1.602, 8.016, 11.917], [5.815, 0.061, 12.019], [2.98, 3.673, 12.229], [0.457, 3.461, 12.236], [4.013, 5.878, 12.231], [7.909, 1.655, 12.261], [-0.62, 6.052, 12.963], [1.85, 1.82, 13.177], [5.131, 4.033, 13.225], [-3.88, 7.678, 13.206], [1.779, 5.556, 13.305], [4.376, 1.696, 13.257], [3.016, 7.731, 13.358], [-1.653, 3.731, 13.345], [-2.762, 5.708, 14.394], [0.781, 7.638, 14.419], [-0.329, 1.554, 14.476], [-1.661, 7.914, 14.435], [6.552, 1.75, 14.555], [3.127, 3.568, 14.624], [0.678, 3.747, 14.667], [4.109, 5.839, 14.659], [-1.438, 3.417, 15.83], [-3.774, 7.484, 15.778], [2.008, 5.462, 15.836], [4.398, 1.418, 15.762], [1.85, 1.745, 15.796], [-0.513, 5.816, 15.688], [5.355, 3.792, 15.784], [3.009, 7.824, 15.838], [0.651, 3.833, 17.098], [-1.652, 7.832, 16.983], [4.156, 5.839, 17.09], [6.484, 1.798, 17.058], [-0.356, 1.567, 17.12], [-2.691, 5.599, 17.063], [3.125, 3.589, 17.137], [0.795, 7.593, 17.055], [1.746, 1.938, 18.37], [-0.582, 5.969, 18.302], [5.243, 3.965, 18.357], [2.902, 8.006, 18.377], [-1.552, 3.61, 18.37], [-3.87, 7.645, 18.354], [1.949, 5.629, 18.383], [4.273, 1.588, 18.323], [-0.365, 1.555, 19.617], [-2.689, 5.616, 19.568], [3.139, 3.57, 19.61], [0.774, 7.63, 19.56], [0.662, 3.801, 19.65], [-1.674, 7.857, 19.612], [4.176, 5.836, 19.685], [6.477, 1.822, 19.646]]}, "structure_relaxed_in_r2scan": {"lattice_angstrom": [[9.318, 0.0, 0.0], [-4.659, 8.069, 0.0], [-3.678, -0.675, 35.743]], "species": ["Ni", "Ni", "Ni", "Nb", "Nb", "Ni", "Nb", "Nb", "Ni", "Ni", "Ni", "Ni", "Ni", "Ni", "Ni", "Ni", "Nb", "Ni", "Nb", "Ni", "Nb", "Ni", "Nb", "Nb", "N", "N", "N", "N", "N", "N", "N", "N", "N", "Al", "Al", "Al", "Al", "Al", "Al", "Al", "Al", "Al", "N", "N", "N", "N", "N", "N", "N", "N", "N", "Al", "Al", "Al", "Al", "Al", "Al", "Al", "Al", "Al", "N", "N", "N", "N", "N", "N", "N", "N", "N", "Al", "Al", "Al", "Al", "Al", "Al", "Al", "Al", "Al", "N", "N", "N", "N", "N", "N", "N", "N", "N", "Al", "Al", "Al", "Al", "Al", "Al", "Al", "Al", "Al", "N", "N", "N", "N", "N", "N", "N", "N", "N", "Al", "Al", "Al", "Al", "Al", "Al", "Al", "Al", "Al", "N", "N", "N", "N", "N", "N", "N", "N", "N", "Al", "Al", "Al", "Al", "Al", "Al", "Al", "Al", "Al", "N", "N", "N", "N", "N", "N", "N", "N", "N", "Al", "Al", "Al", "Al", "Al", "Al", "Al", "Al", "Al", "N", "N", "N", "N", "N", "N", "N", "N", "N", "Al", "Al", "Al", "Al", "Al", "Al", "Al", "Al", "Al", "N", "N", "N", "N", "N", "N", "N", "N", "N", "Al", "Al", "Al", "Al", "Al", "Al", "Al", "Al", "Al", "Ni", "Ni", "Ni", "Ni", "Ni", "Ni", "Ni", "Ni", "Ni", "Ni", "Nb", "Nb", "Nb", "Ni", "Nb", "Ni", "Ni", "Ni", "Ni", "Ni", "Ni", "Ni", "Ni", "Ni", "Ni", "Ni", "Ni", "Nb", "Nb", "Nb", "Nb", "Ni", "Ni", "Ni", "Ni", "Ni", "Ni", "Ni", "Ni", "Ni", "Ni", "Ni", "Ni", "Nb", "Nb", "Nb", "Nb", "Ni", "Ni", "Ni", "Ni", "Ni", "Ni", "Ni", "Ni"], "cartesian_positions_angstrom": [[8.043, 2.14, -14.862], [5.694, 6.151, -14.813], [2.214, 4.116, -14.799], [3.186, 6.492, -14.814], [2.003, 0.41, -14.804], [4.557, 0.102, -14.777], [5.51, 2.445, -14.764], [-0.313, 4.545, -14.76], [6.709, 0.5, -13.58], [4.319, 4.468, -13.601], [0.779, 2.525, -13.592], [1.0, 6.347, -13.579], [3.232, 2.197, -13.54], [6.804, 4.299, -13.532], [9.112, 0.278, -13.476], [-1.539, 6.616, -13.462], [7.858, 2.488, -12.314], [3.146, 6.395, -12.327], [5.655, 6.115, -12.184], [-0.194, 4.797, -12.168], [2.232, 4.047, -12.177], [5.243, 2.616, -12.184], [4.616, 0.225, -12.155], [1.643, 0.802, -11.889], [3.014, 5.338, -10.38], [1.644, 2.69, -10.292], [3.154, 0.069, -10.305], [1.424, 8.043, -10.269], [6.151, 5.46, -10.261], [0.115, 0.036, -10.197], [7.787, 2.632, -10.252], [-0.057, 5.308, -10.188], [4.728, 2.724, -10.21], [3.081, 7.21, -9.82], [-1.621, 4.465, -9.723], [4.616, 4.498, -9.712], [6.2, 1.746, -9.682], [0.049, 1.817, -9.632], [3.208, 1.855, -9.624], [-0.017, 7.085, -9.609], [1.481, 4.489, -9.585], [-3.053, 7.2, -9.566], [3.107, 7.174, -7.848], [-1.592, 4.467, -7.784], [4.641, 4.5, -7.789], [6.223, 1.779, -7.762], [0.019, 1.814, -7.748], [3.122, 1.795, -7.739], [-0.018, 7.15, -7.73], [1.55, 4.48, -7.722], [-3.074, 7.18, -7.709], [1.56, 8.056, -7.199], [9.308, 0.001, -7.203], [3.106, 5.402, -7.184], [7.759, 2.687, -7.175], [4.681, 2.703, -7.18], [6.2, 5.371, -7.168], [-0.036, 5.355, -7.164], [1.571, 2.688, -7.141], [3.124, 0.009, -7.127], [-0.005, -0.0, -5.29], [-1.552, 2.688, -5.273], [-3.11, 5.377, -5.27], [3.111, 0.005, -5.246], [1.559, 2.688, -5.255], [-0.01, 5.37, -5.268], [6.215, -0.008, -5.286], [4.666, 2.696, -5.276], [3.105, 5.388, -5.28], [3.107, 7.176, -4.681], [6.214, 1.788, -4.687], [4.655, 4.486, -4.68], [-3.11, 7.174, -4.684], [-0.001, 1.79, -4.682], [-1.56, 4.478, -4.675], [0.005, 7.167, -4.68], [3.116, 1.799, -4.672], [1.552, 4.485, -4.681], [3.106, 7.173, -2.781], [6.212, 1.793, -2.781], [4.659, 4.483, -2.781], [-3.106, 7.173, -2.781], [0.0, 1.793, -2.781], [-1.553, 4.483, -2.781], [0.0, 7.173, -2.781], [3.106, 1.793, -2.781], [1.553, 4.483, -2.781], [0.0, 0.0, -2.193], [-1.553, 2.69, -2.193], [-3.106, 5.38, -2.193], [3.106, 0.0, -2.193], [1.553, 2.69, -2.193], [0.0, 5.38, -2.193], [6.212, 0.0, -2.193], [4.659, 2.69, -2.193], [3.106, 5.38, -2.193], [0.0, 0.0, -0.294], [-1.553, 2.69, -0.294], [-3.106, 5.38, -0.294], [3.106, 0.0, -0.294], [1.553, 2.69, -0.294], [0.0, 5.38, -0.294], [6.212, 0.0, -0.294], [4.659, 2.69, -0.294], [3.106, 5.38, -0.294], [3.106, 7.173, 0.294], [6.212, 1.793, 0.294], [4.659, 4.483, 0.294], [-3.106, 7.173, 0.294], [0.0, 1.793, 0.294], [-1.553, 4.483, 0.294], [0.0, 7.173, 0.294], [3.106, 1.793, 0.294], [1.553, 4.483, 0.294], [3.106, 7.173, 2.193], [6.212, 1.793, 2.193], [4.659, 4.483, 2.193], [-3.106, 7.173, 2.193], [0.0, 1.793, 2.193], [-1.553, 4.483, 2.193], [0.0, 7.173, 2.193], [3.106, 1.793, 2.193], [1.553, 4.483, 2.193], [0.0, 0.0, 2.781], [-1.553, 2.69, 2.781], [-3.106, 5.38, 2.781], [3.106, 0.0, 2.781], [1.553, 2.69, 2.781], [0.0, 5.38, 2.781], [6.212, 0.0, 2.781], [4.659, 2.69, 2.781], [3.106, 5.38, 2.781], [0.006, -0.006, 4.68], [-1.558, 2.691, 4.679], [-3.106, 5.384, 4.68], [3.103, -0.004, 4.689], [1.558, 2.686, 4.675], [0.0, 5.384, 4.68], [6.207, -0.003, 4.678], [4.659, 2.691, 4.68], [3.113, 5.378, 4.681], [3.104, 7.175, 5.264], [6.206, 1.787, 5.27], [4.669, 4.481, 5.281], [-3.104, 7.167, 5.294], [0.0, 1.791, 5.253], [-1.556, 4.49, 5.267], [-0.002, 7.175, 5.284], [3.112, 1.79, 5.275], [1.555, 4.482, 5.257], [1.558, 4.479, 7.143], [-0.003, 1.792, 7.136], [3.102, 7.18, 7.158], [-1.555, 4.495, 7.161], [3.118, 1.786, 7.177], [6.201, 1.779, 7.168], [4.68, 4.48, 7.187], [-0.006, 7.178, 7.199], [-3.105, 7.165, 7.221], [1.55, 2.683, 7.726], [7.758, 2.693, 7.712], [3.11, 5.382, 7.735], [0.01, 5.367, 7.752], [9.301, 0.015, 7.757], [4.665, 2.687, 7.79], [3.104, 0.01, 7.799], [1.558, 8.063, 7.779], [-3.09, 5.362, 7.822], [1.544, 2.657, 9.597], [7.741, 2.706, 9.575], [3.098, 5.391, 9.6], [0.032, 5.362, 9.641], [9.282, 0.043, 9.653], [4.682, 2.683, 9.702], [3.089, 0.014, 9.748], [1.56, 8.044, 9.714], [-3.077, 5.35, 9.778], [-3.191, 7.202, 10.249], [1.588, 4.44, 10.264], [-0.036, 1.847, 10.259], [-0.007, 7.112, 10.257], [6.251, 1.8, 10.29], [4.598, 4.472, 10.354], [3.085, 1.87, 10.35], [-1.431, 4.412, 10.355], [3.138, 7.15, 10.344], [-2.856, 5.575, 11.977], [-1.596, 8.011, 11.953], [5.767, 0.072, 12.147], [2.955, 3.66, 12.273], [0.418, 3.423, 12.274], [4.025, 5.893, 12.283], [7.846, 1.645, 12.325], [-0.603, 6.062, 13.027], [1.821, 1.81, 13.212], [5.117, 4.047, 13.266], [-3.903, 7.694, 13.275], [1.789, 5.567, 13.332], [4.338, 1.706, 13.316], [2.993, 7.737, 13.418], [-1.684, 3.746, 13.379], [-2.76, 5.715, 14.461], [0.778, 7.615, 14.544], [-0.35, 1.582, 14.532], [-1.665, 7.915, 14.503], [6.53, 1.76, 14.599], [3.096, 3.6, 14.677], [0.642, 3.781, 14.691], [4.112, 5.857, 14.722], [-1.458, 3.438, 15.868], [-3.763, 7.486, 15.839], [1.986, 5.504, 15.881], [4.383, 1.435, 15.821], [1.849, 1.754, 15.821], [-0.52, 5.831, 15.741], [5.337, 3.799, 15.82], [3.022, 7.836, 15.886], [0.652, 3.84, 17.117], [-1.665, 7.864, 17.064], [4.154, 5.848, 17.146], [6.477, 1.814, 17.094], [-0.352, 1.576, 17.136], [-2.688, 5.601, 17.096], [3.125, 3.59, 17.161], [0.79, 7.608, 17.107], [1.748, 1.938, 18.393], [-0.58, 5.98, 18.345], [5.249, 3.966, 18.39], [2.899, 8.017, 18.41], [-1.553, 3.626, 18.395], [-3.882, 7.661, 18.402], [1.943, 5.644, 18.415], [4.271, 1.615, 18.377], [-0.367, 1.564, 19.643], [-2.693, 5.621, 19.596], [3.126, 3.588, 19.64], [0.782, 7.627, 19.624], [0.653, 3.823, 19.666], [-1.678, 7.869, 19.658], [4.161, 5.844, 19.705], [6.476, 1.834, 19.661]]}}], "notes_on_the_results": {"notes": ["the search could add or remove atoms at the chemical potentials given, as if from a reservoir, and the interface energy includes what that gained; had the two crystals been their only source, with pure elements left over, the same cells would give 2.48 J/m², or less if those elements reacted in turn"]}, "run_times": ["structure search with the learned potential PET-MAD, 5 runs (104 to 241 atoms): 594 to 1,467 s each on 16 vCPUs (AMD EPYC, Intel Xeon).", "r²SCAN relaxation in our DFT code, 4 runs (104 to 241 atoms): 242 to 678 s each on 16 vCPUs (Intel Xeon).", "r²SCAN single point in our DFT code (191 atoms): 3,079 s on 16 vCPUs (Intel Xeon).", "r²SCAN single point in our DFT code, 3 runs (104 to 241 atoms): 127 to 749 s each on 16 vCPUs (Intel Xeon)."]}